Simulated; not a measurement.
{"material": "amorphous Si₆₀B₄₀ oxide", "family": "silicate glasses and oxynitrides", "design": {"base": "Si", "second": "B", "second_percent": 40, "third": null, "third_percent": 0, "fourth": null, "fourth_percent": 0, "nitrogen": 0}, "nominal_atomic_percent": {"B": 14.29, "O": 64.29, "Si": 21.43}, "method": "One cell of this glass, which learned potentials quenched from the melt and DFT then relaxed. One cell's values scatter about the glass's. Springs kept the hot anions from pairing. So fast a quench leaves more disorder than a real glass has, and the composition may really crystallise or unmix. VASP then calculated the cells in r²SCAN+rVV10 at one k-point, without spin. A cell counts as relaxed if no force is over 0.15 eV/Å. A learned potential proposes how the ions follow a strain or a field, and directions in which it slides are pinned. That can leave one cell's modulus a fifth too high. The moduli are Voigt's averages, an upper bound. Neighbours are counted within 1.32 times the cation's usual distance to its three nearest anions, and their means are over the cations. The mean bond length averages each kind of bond's median. The formation energy is from the elements' crystals and molecules, whose runs had their own cutoff and k-meshes, with no correction. The electrons' responses are plain r²SCAN's. The spectrum is of independent electrons on a finer mesh, with the empty bands raised by HSE06's shift. Tauc's line is fitted where α is 30,000 to 200,000 per cm, and no gap is given where it ends well below the cells' lowest transitions. The index is at 633 nm, from ε∞ in a finite field, with that spectrum's dispersion.", "check_against_measurements": {"summary": "Against measurements on dense films and bulk glasses of oxides and oxynitrides, this method's mean error, and its root-mean-square error in a change, were: density 1% low and 5% (45 cases); Young's modulus 18% low and 21% (29 cases); index 1% high and 3% (34 cases); dielectric constant κ 3% low and 37% (76 cases); Tauc gap 13% low and 23% (31 cases, and 1 with no value). Over amorphous materials of all sorts, they were 1% high and 2% for 50 bond lengths, and 1% high and 13% for 53 coordination numbers. No formation energy or thermal conductivity was compared.", "properties": {"density": {"bar": "met", "least_change_taken_as_resolved": "12%"}, "Young's modulus": {"bar": "missed, with an error in a change of 21% (23% among films), against a bar of 11% and 64% for predicting no change", "least_change_taken_as_resolved": "26%"}, "refractive index": {"bar": "missed, with an error in a change of 4.1% among films, against a bar of 3.5% and 19% for predicting no change", "least_change_taken_as_resolved": "7%"}, "dielectric constant κ": {"bar": "missed, with an error in a change of 37% (45% among films), against a bar of 15% and 90% for predicting no change", "least_change_taken_as_resolved": "45%"}, "Tauc gap": {"bar": "missed, with an error in a change of 23%, against a bar of 9% and 39% for predicting no change", "least_change_taken_as_resolved": "26%"}, "mean bond length": {"bar": "missed, with an error in a change of 2.7% among films, against a bar of 2% and 22% for predicting no change", "least_change_taken_as_resolved": "4%"}, "mean coordination number": {"bar": "missed, with an error in a change of 13% (15% among films), against a bar of 10% and 69% for predicting no change", "least_change_taken_as_resolved": "17%"}}}, "atoms_in_the_cell": {"B": 14, "O": 63, "Si": 21}, "density_g_per_cm3": 2.176, "youngs_modulus_gpa": 45.077, "mean_coordination": 3.6, "mean_bond_length_angstrom": 1.537, "formation_energy_ev_per_atom": -2.791, "static_dielectric_constant": 3.667, "refractive_index": 1.479, "tauc_gap_ev": 8.156, "bulk_modulus_gpa": 28.759, "shear_modulus_gpa": 18.194, "electronic_dielectric_constant": 2.166, "hse06_gap_between_levels_at_gamma_ev": 7.414, "failures": [], "structure_from_the_learned_potential": {"cubic_cell_side_angstrom": 11.022, "positions_angstrom": {"B": [[9.952, 5.218, 4.836], [1.083, 3.994, 4.501], [2.105, 5.556, 8.697], [3.469, 5.353, 2.332], [8.318, 7.982, 7.398], [5.266, 9.393, 8.938], [4.528, 3.247, 1.283], [4.731, 8.939, 6.53], [7.111, 0.578, 1.421], [7.01, 10.375, 3.629], [0.017, 3.548, 2.331], [9.37, 1.577, 2.17], [4.553, 5.692, 9.253], [5.657, 3.673, 4.782]], "O": [[10.595, 10.577, 5.135], [8.169, 4.6, 7.735], [3.928, 10.418, 0.984], [2.105, 9.879, 4.81], [0.284, 5.091, 4.718], [0.318, 8.04, 4.946], [4.381, 10.362, 9.322], [0.705, 9.587, 0.806], [9.937, 2.806, 2.076], [3.929, 0.186, 3.533], [2.683, 8.683, 10.391], [10.767, 0.977, 0.11], [9.377, 6.399, 4.486], [0.875, 3.245, 3.382], [4.978, 7.908, 5.663], [10.904, 7.073, 2.486], [1.543, 4.448, 9.361], [4.494, 5.923, 3.019], [3.572, 4.152, 1.683], [0.205, 4.636, 1.525], [2.292, 6.024, 2.371], [9.355, 8.864, 7.531], [1.89, 0.783, 1.851], [6.588, 10.821, 2.409], [8.75, 10.386, 10.432], [5.077, 8.667, 7.821], [8.052, 7.089, 8.408], [1.119, 6.055, 7.851], [7.164, 0.237, 8.518], [6.702, 5.788, 1.608], [10.501, 10.992, 8.659], [10.613, 3.749, 7.5], [4.473, 3.008, 4.61], [6.563, 0.434, 0.165], [0.145, 8.545, 9.475], [6.312, 4.132, 3.674], [8.827, 1.884, 9.513], [2.063, 3.732, 5.404], [5.021, 5.962, 10.507], [9.398, 8.949, 3.462], [0.992, 6.877, 0.232], [5.353, 5.044, 8.352], [4.346, 10.176, 6.092], [7.523, 5.163, 10.253], [6.148, 3.923, 6.037], [9.196, 4.172, 5.316], [9.963, 5.473, 9.374], [2.102, 0.217, 10.345], [2.85, 1.228, 5.689], [6.385, 9.17, 9.717], [6.731, 6.679, 4.116], [8.133, 1.46, 1.6], [4.34, 1.927, 1.564], [8.484, 2.151, 6.949], [3.954, 3.132, 7.183], [5.633, 3.641, 0.552], [6.444, 9.256, 4.109], [3.315, 6.095, 8.866], [8.029, 10.992, 4.322], [10.013, 0.51, 2.759], [7.582, 8.03, 6.243], [0.875, 9.438, 7.12], [6.335, 2.649, 8.388]], "Si": [[9.53, 10.517, 3.931], [10.256, 7.615, 3.836], [3.346, 10.869, 5.009], [7.684, 1.76, 8.32], [8.391, 5.617, 8.977], [3.324, 10.176, 10.513], [9.12, 3.641, 6.836], [6.485, 7.948, 5.052], [7.188, 10.547, 10.004], [0.855, 6.111, 1.651], [3.309, 2.763, 5.734], [1.064, 0.155, 0.593], [3.53, 0.598, 2.015], [6.238, 5.128, 0.201], [0.17, 4.864, 8.525], [9.735, 0.588, 9.941], [10.71, 9.437, 8.219], [6.086, 5.636, 3.094], [0.725, 9.486, 5.52], [1.118, 8.404, 10.752], [5.458, 3.681, 7.502]]}}, "structure_relaxed_by_dft": {"cubic_cell_side_angstrom": 11.011, "positions_angstrom": {"B": [[9.93, 5.198, 4.824], [1.082, 3.976, 4.501], [2.105, 5.567, 8.678], [3.473, 5.349, 2.33], [8.315, 7.985, 7.381], [5.263, 9.367, 8.939], [4.533, 3.24, 1.278], [4.721, 8.901, 6.53], [7.081, 0.592, 1.419], [6.984, 10.375, 3.628], [0.024, 3.536, 2.326], [9.351, 1.575, 2.159], [4.555, 5.707, 9.24], [5.654, 3.673, 4.777]], "O": [[10.581, 10.574, 5.124], [8.168, 4.591, 7.718], [3.924, 10.406, 0.991], [2.098, 9.867, 4.8], [0.271, 5.067, 4.708], [0.301, 8.036, 4.953], [4.384, 10.344, 9.323], [0.701, 9.586, 0.808], [9.923, 2.804, 2.084], [3.932, 0.184, 3.542], [2.679, 8.676, 10.387], [10.757, 0.991, 0.12], [9.358, 6.385, 4.484], [0.886, 3.233, 3.374], [4.98, 7.872, 5.664], [10.9, 7.059, 2.495], [1.544, 4.445, 9.341], [4.502, 5.913, 3.021], [3.579, 4.15, 1.676], [0.214, 4.627, 1.521], [2.295, 6.02, 2.366], [9.349, 8.873, 7.523], [1.896, 0.787, 1.859], [6.549, 10.833, 2.414], [8.742, 10.385, 10.433], [5.062, 8.636, 7.827], [8.052, 7.082, 8.384], [1.109, 6.056, 7.827], [7.157, 0.229, 8.508], [6.711, 5.779, 1.6], [10.493, 10.996, 8.659], [10.606, 3.738, 7.479], [4.466, 3.009, 4.611], [6.543, 0.436, 0.158], [0.142, 8.543, 9.465], [6.313, 4.127, 3.665], [8.809, 1.892, 9.51], [2.054, 3.717, 5.413], [5.028, 5.969, 10.498], [9.378, 8.936, 3.459], [0.988, 6.874, 0.233], [5.353, 5.055, 8.336], [4.343, 10.142, 6.087], [7.518, 5.153, 10.226], [6.147, 3.93, 6.03], [9.176, 4.147, 5.3], [9.96, 5.47, 9.359], [2.102, 0.22, 10.339], [2.857, 1.218, 5.698], [6.389, 9.15, 9.713], [6.743, 6.681, 4.1], [8.111, 1.465, 1.598], [4.353, 1.923, 1.578], [8.473, 2.132, 6.94], [3.953, 3.135, 7.183], [5.634, 3.635, 0.54], [6.419, 9.257, 4.113], [3.312, 6.105, 8.863], [8.017, 10.983, 4.318], [9.993, 0.493, 2.734], [7.581, 8.042, 6.227], [0.877, 9.446, 7.114], [6.327, 2.652, 8.379]], "Si": [[9.513, 10.506, 3.92], [10.235, 7.603, 3.835], [3.346, 10.848, 5.013], [7.671, 1.756, 8.315], [8.388, 5.614, 8.957], [3.324, 10.167, 10.509], [9.11, 3.621, 6.82], [6.48, 7.94, 5.044], [7.18, 10.534, 9.999], [0.857, 6.104, 1.648], [3.305, 2.756, 5.738], [1.064, 0.168, 0.602], [3.538, 0.598, 2.026], [6.243, 5.121, 0.196], [0.173, 4.854, 8.506], [9.724, 0.601, 9.941], [10.7, 9.442, 8.213], [6.097, 5.632, 3.088], [0.721, 9.484, 5.515], [1.112, 8.4, 10.744], [5.455, 3.69, 7.494]]}}, "run_times": ["melt and quench on the learned potential PET-MAD-S 1.6 (with VASP's single points, to correct its pressure), 4 runs (98 atoms): 6,847 to 7,522 s each on 4 vCPUs (AMD EPYC).", "r²SCAN+rVV10 relaxation in VASP, 6 runs (98 atoms): 209 to 613 s each on 16 vCPUs (AMD EPYC, Intel Xeon).", "r²SCAN response to a field in VASP, 4 runs (98 atoms): 693 to 1,427 s each on 16 vCPUs (AMD EPYC, Intel Xeon).", "r²SCAN response to a field in VASP (again, by damped steps, as the Born charges had missed their sum rule), 3 runs (98 atoms): 842 to 2,381 s each on 16 vCPUs (AMD EPYC, Intel Xeon).", "r²SCAN+rVV10 force constants in VASP, 4 runs (98 atoms): 321 to 613 s each on 16 vCPUs (AMD EPYC, Intel Xeon).", "r²SCAN+rVV10 elastic constants in VASP, 5 runs (98 atoms): 634 to 818 s each on 16 vCPUs (AMD EPYC, Intel Xeon).", "HSE06 levels in VASP, 4 runs (98 atoms): 84 to 139 s each on 16 vCPUs (AMD EPYC, Intel Xeon).", "r²SCAN optical spectrum in VASP, 4 runs (98 atoms): 345 to 587 s each on 16 vCPUs (AMD EPYC, Intel Xeon).", "melt and quench on the learned potential PET-MAD-S 1.6, 2 runs (98 atoms): 8,345 to 8,552 s each on 4 vCPUs (AMD EPYC).", "r²SCAN+rVV10 elastic constants in VASP, with no result: 1,055 s on 16 vCPUs (AMD EPYC)."]}